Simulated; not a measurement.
{"formula": "Hf2ZrPd4Sb4", "space_group": "Pm", "property": "orbital make-up of the electronic states", "method": {"name": "r²SCAN, with Löwdin's projections of the states", "program": "our DFT code", "known_error": "In our tests on 61 crystals, our DFT code and VASP agreed within 0.05 eV on a centre and 1 point on a share nine times in ten, but another choice of orbitals often changes a share by 10 to 60% of itself, and typically moves a centre by 0.1 eV, or by 0.3 for an early metal's d and 0.7 for a metal's p."}, "notes": ["Our DFT code projects the states on free atoms' orbitals, made orthogonal by Löwdin's method, and our own script averages over energy, so counts and shares are approximate.", "A shell's centre is the mean energy of the middle 80% of its filled states, over all its element's atoms, and its marks are the means around their 10% and 90% points. Its count includes its share of the bonds, so a formally empty shell has one too.", "Energies are from the Fermi level, and states are counted down to −12 eV, or −17 for Hf 5d, Zr 4d, Sb 5s and Sb 5p. A shell may have gaps between its marks, so its centre is a mean and needn't be a level. Weight in a distant band can pull a mark far out, and the centre too.", "Densities of states are of both spins, and are converged to about 5%, except beside narrow peaks and in dips. Those at the Fermi level are averaged over about 0.1 eV, so beside a steep edge they take in its tail.", "The rest of the states lies in shells that aren't named, such as most elements' outer s, or in no orbital, as between the atoms. Most metals' empty p shells aren't projected on, so their neighbours' counts and shares take in part of that weight.", "These states are calculated without spin–orbit coupling, which would split Hf 5d and Sb 5p."], "structure": {"cell": {"a": 6.895, "b": 4.169, "c": 7.966, "beta": 90.8}, "sites": [["Hf", "1a", 0, 0, 0], ["Hf", "1b", 0.4355, 0.5, 0.4999], ["Zr", "1a", 0.5131, 0, 0.9], ["Pd", "1a", 0.1174, 0, 0.6381], ["Pd", "1a", 0.5822, 0, 0.2684], ["Pd", "1b", 0.3437, 0.5, 0.1403], ["Pd", "1b", 0.8227, 0.5, 0.7724], ["Sb", "1a", 0.1846, 0, 0.3164], ["Sb", "1a", 0.724, 0, 0.5794], ["Sb", "1b", 0.2254, 0.5, 0.8206], ["Sb", "1b", 0.7429, 0.5, 0.1062]], "relaxed_in": "r²SCAN", "starting_structure": "a calculated one from the Open Quantum Materials Database"}, "values": {"filled_shells": {"Hf 5d": {"electrons_per_atom": 3.0, "centre_eV": -2.8, "lower_mark_eV": -7.3, "upper_mark_eV": -0.7}, "Zr 4d": {"electrons_per_atom": 3.1, "centre_eV": -2.57, "lower_mark_eV": -6.6, "upper_mark_eV": -0.7}, "Pd 4d": {"electrons_per_atom": 9.3, "centre_eV": -3.72, "lower_mark_eV": -5.4, "upper_mark_eV": -1.9}, "Sb 5s": {"electrons_per_atom": 1.5, "centre_eV": -10.35, "lower_mark_eV": -11.3, "upper_mark_eV": -5.6}, "Sb 5p": {"electrons_per_atom": 3.6, "centre_eV": -3.78, "lower_mark_eV": -6.0, "upper_mark_eV": -1.1}}, "states_at_the_fermi_level_per_eV_per_atom": 0.15, "mean_states_per_eV_per_atom_in_ranges_from_the_fermi_level": {"−1.5 to 0 eV": 0.48, "−0.3 to 0 eV": 0.12, "0 to 0.3 eV": 0.34, "0 to 1.5 eV": 0.54}, "shares_at_the_fermi_level_percent": {"Hf 5d": 35, "Sb 5p": 22, "Pd 4d": 19, "Zr 4d": 17, "Sb 5s": 2, "the rest": 6}, "states_at_the_fermi_level_per_eV_per_atom_of_its_element": {"Hf 5d": 0.29, "Zr 4d": 0.29, "Pd 4d": 0.08, "Sb 5s": 0.008, "Sb 5p": 0.092}}, "ground_state": {"method": "r²SCAN", "program": "our DFT code", "energy_above_hull_meV_per_atom": 97, "magnetic_order": "none"}, "notes_on_the_results": {"notes": ["Within 1.5 eV of the Fermi level the density of states, per eV and atom and averaged over about 0.1 eV, is highest (0.89) at −0.95 eV. Within 1.5 eV of the Fermi level it is lowest (0.11) at −0.15 eV."]}, "run_times": {"this_property": ["Our DFT code, r²SCAN single point with density of states (11 atoms, 225 k-points, 1,440-point k-mesh for the density of states): 2.1 min on 16 vCPUs (AMD EPYC)."]}}